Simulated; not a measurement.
{"formula": "BiMgO(AsO4)", "space_group": "P-1", "property": "surface energy and band edges", "of": {"face": "(0 1 -1)", "termination": "O, with O at 1.44 Å beneath it as cut"}, "method": {"name": "r²SCAN on a slab, with HSE06 for the band edges that are marked so", "program": "dft", "known_error": "In our tests on ten faces, ionisation energies were on average 0.4 eV off in HSE06 and 0.8 in r²SCAN, and up to 1.1 and 1.7 too low (MgO), and seven faces' affinities 0.3 and 0.4 eV off on average, and up to 0.9 and 1.2; the surface energy is untested."}, "notes": ["The band edges are the crystal's own, and leave out the face's states in the gap.", "The cut isn't flat, but goes round some atoms.", "The cut breaks 5.2 Bi–O (2.35 Å) and 5.2 Mg–O (2.08 Å) bonds per nm², for the two new faces together.", "The slab is bare and stoichiometric. A learned potential (PET-OMat) chose its cut and starting positions, from which r²SCAN relaxed it, with its middle held. A reconstruction may have been missed.", "The remaining notes are on the crystal's structure and ground state.", "With spin–orbit coupling a gap in r²SCAN is usually too narrow, so it needn't be nearer the real one than the gap without."], "values": {"surface_energy_J_per_m2": 0.83, "ionisation_energy_eV": 8.14, "electron_affinity_eV": 4.07, "ionisation_energy_hse06_eV": 8.7, "electron_affinity_hse06_eV": 3.85, "gap_at_face_eV": 3.56, "filled_surface_states_above_valence_top_eV": 0.51, "tensile_surface_stress_averaged_over_directions_N_per_m": 0.2, "outer_atoms_move_out_from_slab_middle_A": {"O": -0.09}}, "structure": {"cell": {"a": 5.29, "b": 6.764, "c": 6.868, "alpha": 110.81, "beta": 107.95, "gamma": 95.86}, "sites": [["Bi", "2i", 0.0921, 0.2609, 0.0321], ["Mg", "2i", 0.331, 0.8656, 0.7295], ["As", "2i", 0.3425, 0.3161, 0.6127], ["O", "2i", 0.0814, 0.2751, 0.3742], ["O", "2i", 0.234, 0.1549, 0.7258], ["O", "2i", 0.2688, 0.9998, 0.0477], ["O", "2i", 0.3721, 0.7394, 0.4277], ["O", "2i", 0.4181, 0.5832, 0.7921]], "relaxed_in": "r²SCAN", "starting_structure": "a guess, made by putting other elements into another crystal's structure, and relaxing or resizing it with learned potentials", "slab": {"atoms": 48, "thickness_A": 16.7, "surface_cell": {"a": 5.29, "b": 7.63, "gamma": 109.0}}}, "ground_state": {"method": "r²SCAN", "program": "dft", "energy_above_hull_meV_per_atom": 0, "magnetic_order": "none"}, "notes_on_the_results": {"notes": ["The values leave out spin–orbit coupling, which takes the crystal's gap from 4.07 to 3.78 eV, and can move both band edges.", "The remaining notes are on the crystal's structure and ground state.", "Without spin–orbit coupling, a wide gap in r²SCAN of an oxide of Bi is typically within about 10% of the measured edge of absorption."]}, "run_times": {"this_property": ["The learned potential PET-OMat, first guess at the structure, which DFT may not use (16 atoms): 9 s on 4 vCPUs (AMD EPYC).", "The learned potential PET-OMat, screening and relaxations of candidate slabs, 3 runs (at most 128 atoms): from 73 s (1 face) to 13 min (19 faces) on 16 vCPUs (AMD EPYC), summing to 17 min.", "r²SCAN relaxation in a fixed cell, 6 runs (cell with vacuum, 7 steps): from 17 s (32 atoms, 12 k-points) to 42 s (80 atoms, 9 k-points) on 16 vCPUs (AMD EPYC), summing to 2.7 min.", "r²SCAN single point, 6 runs (cell with vacuum): from 11 s (32 atoms, 12 k-points) to 23 s (80 atoms, 9 k-points) on 16 vCPUs (AMD EPYC), summing to 94 s.", "r²SCAN single point, 6 runs: from 11 s (16 atoms, 45 k-points) to 26 s (48 atoms, 4 k-points, cell with vacuum) on 4 vCPUs (AMD EPYC), summing to 1.8 min.", "r²SCAN single point with band energies, 3 runs (cell with vacuum): from 36 s (48 atoms, 12 k-points, bands at 29 k-points) to 58 s (80 atoms, 9 k-points, bands at 20 k-points) on 16 vCPUs (AMD EPYC), summing to 2.2 min.", "r²SCAN single point with band energies (16 atoms, 36 k-points, bands at 1 k-point): 10 s on 4 vCPUs (AMD EPYC).", "HSE06 single point with band energies (16 atoms, 36 k-points, bands at 7 k-points): 16 s on 16 vCPUs (AMD EPYC).", "HSE06 single point, 3 runs (cell with vacuum): from 39 s (32 atoms, 6 k-points) to 44 s (48 atoms, 4 k-points) on 16 vCPUs (AMD EPYC), summing to 2.1 min.", "Together these used 7.0 vCPU-hours.", "These runs were for 3 cuts of its faces together."]}}